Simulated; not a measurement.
{"formula": "Ag3Zn4Al2", "space_group": "C2/m", "property": "relaxed structure and formation energy", "method": {"name": "r²SCAN", "program": "dft", "known_error": "On alloys and other crystals with few anions or none in our tests, it missed measured formation enthalpies by 0.05 eV per atom and volumes by 1.5% on average. Its competing phases and elements may have used any of our builds. Put on one zero, their energies agreed within 0.13 meV per atom in nine of ten, but about one magnetic run in fifty ended in another state."}, "notes": ["The hull is built from a list of measured and predicted phases of these elements, in the same method. Most of those were relaxed by a learned potential and then loosely by DFT, which in a few left the potential's cell as it was.", "In our tests the cohesive energies of 22 transition metals missed by 0.4 eV per atom on average, and a compound carries its elements' errors in proportion.", "The states at the Fermi level are averaged over about 0.1 eV.", "A label such as Ag1 counts that element's sites, in the structure's order.", "The formation energy is relative to fcc Ag, hcp Zn and fcc Al.", "Our list of phases has no other structure of this formula, so none was compared."], "structure": {"cell": {"a": 12.188, "b": 3.836, "c": 6.463, "beta": 112.3}, "sites": [["Ag", "2a", 0, 0, 0], ["Ag", "4i", 0.1179, 0, 0.6722], ["Zn", "4i", 0.2211, 0, 0.3392], ["Zn", "4i", 0.4422, 0, 0.6608], ["Al", "4i", 0.3365, 0, 0.9966]], "relaxed_in": "r²SCAN", "before_relaxation": {"source": "a calculated one from the Alexandria database", "space_group": "C2/m", "cell": {"a": 12.673, "b": 3.788, "c": 6.735, "beta": 114.98}, "sites": [["Ag", "2a", 0, 0, 0], ["Ag", "4i", 0.1181, 0, 0.6756], ["Zn", "4i", 0.2213, 0, 0.3382], ["Zn", "4i", 0.4434, 0, 0.6607], ["Al", "4i", 0.3363, 0, 0.9963]]}}, "values": {"formation_energy_eV_per_atom": 0.011, "energy_above_hull_meV_per_atom": 53, "cohesive_energy_eV_per_atom": 2.4, "band_gap_eV": 0.0, "states_at_fermi_level_per_eV_per_atom": 0.28, "unenhanced_sommerfeld_coefficient_mJ_per_K2_per_mol_of_atoms": 0.65, "density_g_per_cm3": 7.59, "volume_Å3_per_atom": 15.53, "magnetic_order": "none", "dimensions_of_bonding": 3, "is_polar": false, "nearest_neighbours_Å": {"Ag–Al": 2.69, "Zn–Zn": 2.71, "Ag–Zn": 2.75}, "neighbours": {"Ag1": "6 Zn (2 at 2.75 and 4 at 2.79 Å), 4 Al at 2.76 Å and 2 Ag at 2.98 Å [cuboctahedron]", "Ag2": "3 Al (1 at 2.69 and 2 at 2.77 Å), 7 Zn at 2.76 to 2.88 Å and 2 Ag at 2.89 and 2.98 Å [cuboctahedron]", "Zn1": "5 Zn (1 at 2.71, 2 at 2.72 and 2 at 2.76 Å), 4 Ag (1 at 2.75, 2 at 2.76 and 1 at 2.88 Å) and 3 Al (2 at 2.78 and 1 at 3.04 Å) [cuboctahedron]", "Zn2": "4 Zn (1 at 2.71, 2 at 2.76 and 1 at 2.92 Å), 2 Al at 2.77 and 2.91 Å and 6 Ag (2 at 2.77, 2 at 2.79 and 2 at 2.86 Å) [cuboctahedron]", "Al": "5 Ag (1 at 2.69, 2 at 2.76 and 2 at 2.77 Å), 5 Zn at 2.77 to 3.04 Å and 2 Al at 2.86 Å [cuboctahedron]"}, "lowest_mixture_of_other_formulas": [{"formula": "AgZn2", "space_group": "Fd-3m", "share_of_atoms": 0.667, "formation_energy_eV_per_atom": -0.048, "structure_is_by_analogy": true}, {"formula": "AgAl", "space_group": "Pmmn", "share_of_atoms": 0.222, "formation_energy_eV_per_atom": -0.043, "structure_is_from": "Alexandria"}, {"formula": "Al", "share_of_atoms": 0.111}], "energy_above_that_mixture_meV_per_atom": 53}, "notes_on_the_results": {"notes": ["DFT reaches this structure both by itself and after a learned potential has taken the relaxation's first steps. No distortion of lower symmetry was looked for, except any that an order of spins or orbitals brings, so the crystal may be unstable against one.", "No lower state came from starting with parallel spins."]}, "run_times": {"relaxation_and_ground_state": ["The learned potential PET-MAD, first guess at the structure, which DFT may not use (9 atoms): 13 s on 4 vCPUs (AMD EPYC).", "r²SCAN single point, 5 runs (9 atoms): from 9 s (225 k-points, light settings) to 18 s (225 k-points, spin-polarised, light settings) on 4 vCPUs (AMD EPYC), summing to 66 s.", "r²SCAN single point (9 atoms, 784 k-points): 11 s on 16 vCPUs (AMD EPYC).", "r²SCAN relaxation, 5 runs (9 atoms): from 8 s (120 k-points, 5 steps) to 28 s (784 k-points, 10 steps) on 16 vCPUs (AMD EPYC), summing to 83 s.", "r²SCAN single point with band energies (9 atoms, 360 k-points, bands at 432 k-points): 8 s on 16 vCPUs (AMD EPYC).", "Together these used 32 vCPU-minutes."]}}